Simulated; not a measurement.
{"formula": "Mg3TcH7", "space_group": "P6_3/mmc", "property": "effective masses", "method": {"name": "r²SCAN without spin–orbit coupling or phonons, as the bare bands' conductivity masses, averaged over each edge's carriers at 300 K", "program": "The DFT code and BoltzTraP2 26.3.1", "known_error": "We have no test on bands as narrow as its holes', whose masses depend strongly on the functional, and whose real carriers often hop as small polarons, while in our tests the electrons' masses of 12 semiconductors were 8% off HSE06's."}, "notes": ["A carrier's mass is the harmonic mean over directions.", "The distance to the next band is the least at one k-point, among the states within 0.1 eV of the edge.", "Coordinates of k are in the reciprocal axes of the conventional cell.", "The remaining notes are on the crystal's structure and ground state.", "The gap in r²SCAN is typically 20 to 30% too narrow, by our tests."], "caution": "Some of these results are doubtful; see the notes after them.", "values": {"electron_mass_mₑ": 1.2, "electron_masses_by_direction_mₑ": {"in the ab plane": 1.1, "along c": 1.4}, "electron_density_of_states_mass_mₑ": 3.6, "effective_density_of_conduction_states_at_300_K_per_cm3": 1.7e+20, "conduction_bottom_at": "near k = (0.43, 0, 0)", "distance_to_the_next_conduction_band_eV": 0.25, "hole_mass_mₑ": 4.4, "hole_masses_by_direction_mₑ": {"in the ab plane": 4.3, "along c": 4.7}, "hole_density_of_states_mass_mₑ": 12, "effective_density_of_valence_states_at_300_K_per_cm3": 1.1e+21, "valence_top_at": "M", "distance_to_the_next_valence_band_eV": 0.0}, "structure": {"cell": {"a": 4.806, "c": 10.461}, "sites": [["Mg", "2b", 0, 0, 0.25], ["Mg", "4f", "1/3", "2/3", 0.0679], ["Tc", "2a", 0, 0, 0], ["H", "2c", "1/3", "2/3", 0.25], ["H", "12k", 0.1685, 0.337, 0.5984]], "relaxed_in": "r²SCAN", "starting_structure": "a calculated one from the Materials Project"}, "ground_state": {"method": "r²SCAN", "program": "dft", "energy_above_hull_meV_per_atom": 0, "magnetic_order": "none"}, "notes_on_the_results": {"notes": ["The conduction band comes within 0.02 eV of its bottom at M too.", "HSE06 puts a band edge in another valley, so the masses may differ from these."]}, "run_times": {"this_property": ["r²SCAN single point with band energies, 2 runs (22 atoms, 75 k-points): 6 s (bands at 1 k-point) and 10 s (bands at 36 k-points) on 4 vCPUs (Intel Xeon).", "r²SCAN single point with band energies, 5 runs (22 atoms, 75 k-points): from 6 s (bands at 89 k-points) to 10 s (bands at 320 k-points) on 16 vCPUs, summing to 37 s.", "BoltzTraP2, band interpolation and Boltzmann transport (22 atoms, 7 bands, 498 irreducible k-points): 22 s on 4 vCPUs (Intel Xeon).", "Together these used 12 vCPU-minutes."]}}